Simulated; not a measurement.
{"material": "amorphous WO₃", "defect": "interstitial Ti", "method": "These results are calculated by density functional theory, in the hybrid HSE06 unless a key names another functional. The film is modelled by 6 periodic cells, with no surface, which were chosen from 7 for a low energy and a wide gap. First the learned potential PET-MAD-S 1.6 quenched them from the melt at about 70 K/ps, with springs to keep hot anions from pairing. r²SCAN then aged each by keeping whichever of over 100 local disturbances lowered it, and r²SCAN+rVV10 relaxed it to zero stress. Plain r²SCAN then relaxed its atoms once more. Each site is a random hollow of a cell. The film only relaxes about the defect, and isn't melted or annealed with it, so an impurity that was there during growth may be bonded otherwise. The search can move the defect by a bond or more, and to another place at each charge. Our plane-wave PAW DFT code relaxed each charge at fixed volume and spin, first in r²SCAN (500 eV) from distorted starts and from the neighbouring charges' structures, and then in HSE06 (450 eV) from the best of those, at Γ. Spin–orbit coupling and zero-point motion are left out. Charged cells have Kumagai and Oba's correction, and vertical levels that of Gake et al., both in our own code, with the film's dielectric constants from perturbation theory in r²SCAN, at Γ in one to three of its cells. A carrier that is trapped away from the defect gets a point charge of its own, even in a neutral cell. Where such a neutral has one pair and no spin, the defect's point charge is shifted by the dipole of the ions' moves. With a distant carrier the correction is rough, and can be off by more than the error stated below.", "known_error": "In our tests, mostly on vacancies, H and main-group guests in oxides and nitrides, a site's thermodynamic level in HSE06 moved by 0.05 eV in VASP at the same structures (root mean square), by 0.2 in a cell four times as large, and by 0.2 with 60% more starts, which moved a mean of six sites by 0.1. Most hardly moved, and a few by 1 eV or more. Those starts moved HSE06's vertical levels by 0.4 eV, and formation energies in both HSE06 and r²SCAN by 0.2, apart from two sites in Si₃N₄. Where we compared them, HSE06's gaps of such cells lay from about 1.5 eV under measured ones (SiO₂ and AlN) to about 1 over (Nb₂O₅), so whether a level near an edge is in a real film's gap isn't settled.", "check_against_measurements": "In HSE06, eleven vertical levels in amorphous oxides were 0.9 eV from measured absorption, photoemission and detrapping energies (root mean square), which misses our bar of 0.6, though an absorption also has the attraction that these leave out. The error in a change was 1.2 eV, against 2.1 for predicting none. HSE06's thermodynamic levels in two silicate glasses failed against redox potentials in melts: under 80% of pairs were in order, and changes were worse than predicting none. A melt compensates each charge and these cells don't, and the errors follow the defect's charge, by about 1 eV for each unit.", "definitions": "A level is the Fermi level at which two relaxed charges are equal in energy, whatever barrier lies between them. A vertical level keeps the atoms of its first charge, and has no attraction between electron and hole. Each method's edges are its own highest filled and lowest empty levels of the same cell with nothing added. They can be tail states, and they and the film's own traps can lie on the miscoordinated atoms that a fast quench leaves. U is the level at which a charge gains an electron less that at which it loses one. It is given only at sites where every carrier is on or beside the defect, and the spin on the Ti changes in both steps with no bond between anions made or broken, so its mean needn't be the difference of the mean levels. A carrier counts as spread if under about half of it lies in a sphere of 15 atoms' volume. So small a cell can't hold a shallow, hydrogen-like state. A state with no unpaired electron is spin-restricted. Each method has its own state of each charge, which is the lowest that it found before any correction, except that one with a spread carrier has to be 0.7 eV lower to count, and one with a carrier trapped elsewhere 0.5 eV. Charges that weren't tried can be lower, as the film itself can trap further carriers. A bond is any contact within 0.45 Å of the covalent radii's sum that no third atom bridges at over 80°. But two cations, or two anions, that have two N or O neighbours in common count as bonded only if they share a filled orbital near the gap. Formation energies have the Fermi level at the method's own valence edge, and exchange atoms with ω-Ti. They leave out what the glass itself gained, where undoing the defect shows a gain. If the Ti held all the change, its formal valence would be the charge. An atom's spin or share is that in its Voronoi cell. Where a state lists contacts between the film's cations, two that have an N or O neighbour in common appear only if they share a filled orbital near the gap. A real bond can be missing from that list.", "charges_tried": ["+4", "+3", "+2", "+1", "0"], "site": "2 of 6", "place_angstrom": [3.21, 0.6, 6.26], "the_host_cells_atoms_by_number_of_bonds_in_r2scan": {"O": {"1": 19, "2": 58, "3": 4}, "W": {"5": 15, "6": 12}}, "structure_before_relaxing_made_from_the_r2scan_host": {"lattice_angstrom": [[9.794, -2.125, -1.981], [-2.135, 13.825, -0.435], [-2.049, -0.356, 15.87]], "positions_angstrom": {"O1": [0.78, 3.39, 9.56], "O2": [3.49, 8.09, 4.12], "O3": [7.04, 2.74, 9.49], "O4": [1.78, 6.83, 13.03], "O5": [-0.27, 7.88, 4.5], "O6": [2.2, 2.24, 11.39], "O7": [0.36, 8.74, 12.01], "O8": [5.17, 2.15, 13.73], "O9": [0.74, 8.05, 9.53], "O10": [2.7, 1.98, 8.86], "O11": [0.16, 4.12, 12.23], "O12": [7.6, 4.04, 3.63], "O13": [1.6, 5.73, 10.34], "O14": [3.06, 12.86, 13.17], "O15": [6.7, 0.85, 7.59], "O16": [-3.79, 3.27, 6.78], "O17": [1.76, 8.35, 6.34], "O18": [1.14, 0.55, 2.62], "O19": [4.11, 7.85, 7.88], "O20": [4.82, 11.45, 7.98], "O21": [-0.67, 11.83, 12.25], "O22": [6.52, 8.84, 3.23], "O23": [2.65, 3.65, 4.34], "O24": [5.3, 9.58, 9.91], "O25": [6.31, 9.47, 0.43], "O26": [5.66, 7.58, 5.26], "O27": [7.62, 1.53, 2.69], "O28": [-0.51, 7.17, 7.31], "O29": [4.57, 9.78, -1.5], "O30": [6.61, 11.49, 11.21], "O31": [6.63, 1.05, 11.46], "O32": [2.16, 10.66, 11.9], "O33": [4.09, 12.03, 10.43], "O34": [2.71, 9.66, 9.32], "O35": [6.29, 10.6, 5.08], "O36": [6.04, -1.4, 5.83], "O37": [7.24, 10.96, 8.69], "O38": [0.91, 2.49, 6.71], "O39": [-0.95, 12.37, 6.04], "O40": [4.49, 6.76, 13.22], "O41": [4.12, 0.53, 11.91], "O42": [4.49, 6.75, 10.45], "O43": [-1.43, 12.28, 0.73], "O44": [1.27, 5.13, 7.83], "O45": [3.73, 10.32, 1.22], "O46": [3.11, 4.63, 12.0], "O47": [-1.84, 11.45, 8.54], "O48": [4.05, 9.77, 6.14], "O49": [-1.33, 9.64, 6.51], "O50": [4.67, 7.76, 1.75], "O51": [3.35, -2.22, 14.69], "O52": [6.8, 6.34, 3.0], "O53": [5.23, 2.81, 2.49], "O54": [-1.17, 12.67, 15.07], "O55": [3.34, 6.13, 5.99], "O56": [4.64, 10.45, 12.72], "O57": [8.07, -0.23, 9.7], "O58": [1.12, 7.19, -2.17], "O59": [-1.34, 3.92, 7.62], "O60": [4.84, 0.87, 9.53], "O61": [8.77, 12.58, -2.27], "O62": [6.22, 11.8, -0.82], "O63": [7.95, -0.48, 4.18], "O64": [2.14, -0.45, 10.26], "O65": [5.45, 3.62, 5.12], "O66": [0.21, 10.73, 9.99], "O67": [8.89, 9.77, 1.45], "O68": [9.02, -2.04, 2.27], "O69": [4.41, 5.65, 3.75], "O70": [6.64, -0.77, 1.62], "O71": [-0.5, 9.56, 14.3], "O72": [-0.48, 2.97, 0.3], "O73": [-2.44, 10.33, 10.89], "O74": [-2.66, 11.1, 14.05], "O75": [-1.06, 5.86, 9.65], "O76": [9.3, 0.35, 1.03], "O77": [1.97, 3.11, 1.66], "O78": [3.4, 3.76, 6.96], "O79": [1.06, 7.68, 15.47], "O80": [2.87, 8.23, 11.2], "O81": [6.25, 12.9, 6.28], "W82": [-1.37, 7.89, 5.78], "W83": [4.08, 8.39, 9.59], "W84": [7.8, 10.71, 0.57], "W85": [3.86, 4.46, 5.2], "W86": [0.3, 6.44, 8.84], "W87": [5.02, 11.34, 6.17], "W88": [3.14, 0.95, 10.46], "W89": [7.45, 0.43, 5.83], "W90": [0.37, 7.89, 13.74], "W91": [-0.54, 11.38, 13.96], "W92": [6.66, 1.11, 9.43], "W93": [7.64, 9.24, 4.65], "W94": [8.11, -0.36, 2.34], "W95": [3.12, 11.07, 13.69], "W96": [0.65, 2.07, 1.54], "W97": [-1.53, 11.64, 10.33], "W98": [1.44, 4.02, 11.14], "W99": [1.84, 3.31, 7.85], "W100": [6.46, 2.58, 3.63], "W101": [1.38, 9.58, 10.7], "W102": [4.5, 9.05, 0.44], "W103": [3.37, 8.0, 5.96], "W104": [5.62, 11.82, 9.71], "W105": [3.34, 6.47, 12.02], "W106": [5.26, 7.28, 3.53], "W107": [-3.26, 12.57, 14.91], "W108": [5.8, 0.74, 13.03], "Ti109": [3.21, 0.6, 6.26]}}, "gap_in_hse06_ev": 3.94, "gap_in_r2scan_ev": 2.89, "levels": [{"charges": "+4/+3", "above_valence_edge_in_hse06_ev": 3.22, "below_conduction_edge_in_hse06_ev": 0.72, "above_valence_edge_in_r2scan_ev": 2.59, "notes_on_hse06": ["Here a carrier lies mainly on the film's atoms beyond the defect's first neighbours at charge +3, in a trap that the film has anyway or that the defect made."]}, {"charges": "+3/+2", "above_valence_edge_in_hse06_ev": 3.44, "below_conduction_edge_in_hse06_ev": 0.49, "notes_on_hse06": ["Here a carrier lies mainly on the film's atoms beyond the defect's first neighbours at charge +3 and +2, in a trap that the film has anyway or that the defect made."]}, {"charges": "+2/+1", "above_valence_edge_in_hse06_ev": null, "below_conduction_edge_in_hse06_ev": null, "notes_on_hse06": ["Here there is no value, as our model of point charges can't reliably place the carriers of charge +1."]}, {"charges": "+1/0", "above_valence_edge_in_hse06_ev": null, "below_conduction_edge_in_hse06_ev": null, "notes_on_hse06": ["Here there is no value, as our model of point charges can't reliably place the carriers of charge +1 and 0."]}, {"charges": "+3/+1", "above_valence_edge_in_hse06_ev": null, "below_conduction_edge_in_hse06_ev": null, "above_valence_edge_in_r2scan_ev": 2.76, "notes_on_hse06": ["Here there is no value, as our model of point charges can't reliably place the carriers of charge +1."]}], "states_in_hse06": [{"charge": "+4", "unpaired_electrons": 0, "lowest_of_the_charges_tried_at_fermi_levels": "unknown, as one charge has no reliable energy", "formation_energy_in_r2scan_ev": -14.4, "correction_included_in_hse06_ev": 0.85, "bonds_of_the_added_Ti": "O at 1.73, O at 1.83, O at 1.90, O at 2.02, O at 2.04 Å", "unpaired_electrons_tried_in_either_method": [0], "starts": {"HSE06": 2, "r²SCAN": 11}, "largest_force_ev_per_angstrom": 0.02, "relaxed_positions_of_atoms_that_moved_over_0.15_angstrom": {"O1": [1.26, 3.29, 8.78], "O2": [3.71, 8.1, 4.4], "O3": [7.24, 2.47, 9.33], "O5": [-0.5, 7.58, 4.52], "O6": [2.68, 2.34, 10.7], "O9": [0.61, 8.2, 9.47], "O10": [0.75, 1.61, 6.87], "O11": [0.26, 3.76, 11.34], "O12": [7.09, 4.25, 3.81], "O13": [1.38, 5.73, 9.74], "O14": [3.23, 12.9, 13.27], "O15": [6.69, 0.52, 7.58], "O16": [-3.75, 3.48, 6.82], "O17": [1.52, 7.87, 6.3], "O18": [1.1, 0.73, 2.67], "O22": [6.07, 9.04, 3.42], "O23": [1.99, 4.8, 3.87], "O25": [6.22, 9.71, 0.68], "O26": [6.29, 7.3, 5.05], "O27": [7.14, 1.7, 2.55], "O28": [-0.98, 7.58, 7.32], "O31": [6.49, 1.01, 11.38], "O35": [5.79, 9.79, 5.88], "O36": [5.87, -1.35, 5.87], "O38": [-0.19, 3.49, 5.35], "O39": [-1.93, 12.65, 6.26], "O40": [4.5, 6.51, 13.25], "O41": [4.05, 0.34, 12.08], "O43": [-1.4, 12.38, 0.91], "O44": [0.38, 5.31, 7.4], "O45": [3.56, 10.4, 1.11], "O46": [3.05, 4.72, 11.54], "O47": [-1.66, 11.23, 8.52], "O48": [3.23, 9.9, 6.3], "O49": [-1.23, 9.93, 6.01], "O50": [4.51, 7.82, 1.7], "O52": [6.72, 6.52, 2.6], "O53": [5.23, 3.39, 1.95], "O55": [3.52, 6.09, 6.07], "O59": [-1.2, 3.23, 7.78], "O60": [4.79, 0.73, 9.4], "O63": [7.69, -0.5, 3.96], "O65": [4.45, 3.24, 4.48], "O66": [0.29, 10.81, 10.12], "O67": [8.8, 10.05, 1.66], "O68": [9.09, -1.68, 2.46], "O70": [6.74, -0.6, 1.3], "O72": [-0.27, 3.12, 0.16], "O74": [-2.67, 11.06, 14.22], "O75": [-1.35, 6.21, 9.62], "O76": [9.21, 0.52, 0.79], "O77": [2.13, 3.12, 1.66], "O78": [2.39, 3.73, 6.29], "O81": [6.11, 12.3, 5.64], "W82": [-1.62, 8.06, 5.65], "W84": [7.75, 10.92, 0.7], "W85": [3.3, 4.64, 4.89], "W86": [-0.04, 6.7, 8.72], "W87": [4.62, 11.09, 6.29], "W88": [3.35, 0.71, 10.54], "W89": [7.05, 0.23, 5.75], "W92": [6.73, 0.9, 9.43], "W93": [7.35, 8.88, 4.89], "W94": [8.0, 0.11, 2.13], "W96": [0.78, 2.16, 1.46], "W98": [1.61, 4.01, 10.39], "W99": [0.64, 3.56, 6.87], "W100": [5.98, 2.93, 3.37], "W102": [4.46, 9.2, 0.4], "W103": [3.19, 7.95, 6.14], "W104": [5.7, 11.68, 9.82], "W106": [5.21, 7.36, 3.33], "W107": [-3.15, 12.53, 15.07], "Ti109": [-0.51, 0.5, 6.46]}}, {"charge": "+3", "unpaired_electrons": 1, "carriers": "some trapped elsewhere in the film", "lowest_of_the_charges_tried_at_fermi_levels": "unknown, as one charge has no reliable energy", "formation_energy_in_r2scan_ev": -11.82, "correction_included_in_hse06_ev": 0.76, "bonds_of_the_added_Ti": "O at 1.73, O at 1.84, O at 1.93, O at 1.98, O at 2.05 Å", "atoms_with_most_spin": [{"atom": "W92", "spin": 0.64, "from_the_added_atom_angstrom": 6.2, "bonds": "O at 1.66, O at 1.98, O at 1.98, O at 1.99, O at 2.00 Å"}], "unpaired_electrons_tried_in_either_method": [1], "starts": {"HSE06": 3, "r²SCAN": 17}, "largest_force_ev_per_angstrom": 0.024, "relaxed_positions_of_atoms_that_moved_over_0.15_angstrom": {"O1": [1.19, 3.27, 8.83], "O2": [3.67, 8.1, 4.41], "O3": [7.06, 2.59, 9.27], "O5": [-0.52, 7.58, 4.5], "O6": [2.63, 2.34, 10.73], "O9": [0.6, 8.19, 9.46], "O10": [0.76, 1.59, 6.89], "O11": [0.21, 3.8, 11.38], "O12": [7.06, 4.24, 3.71], "O13": [1.37, 5.72, 9.75], "O14": [3.25, 12.89, 13.26], "O15": [6.67, 0.52, 7.52], "O17": [1.5, 7.87, 6.33], "O18": [1.14, 0.72, 2.64], "O22": [6.05, 9.04, 3.43], "O23": [2.1, 4.61, 3.9], "O25": [6.25, 9.69, 0.67], "O26": [6.25, 7.3, 5.06], "O27": [7.27, 1.71, 2.6], "O28": [-1.01, 7.55, 7.3], "O31": [6.48, 1.09, 11.43], "O35": [5.77, 9.79, 5.87], "O36": [5.87, -1.4, 5.81], "O38": [-0.08, 3.47, 5.33], "O39": [-1.93, 12.63, 6.26], "O40": [4.5, 6.51, 13.24], "O41": [4.02, 0.39, 12.16], "O43": [-1.41, 12.39, 0.86], "O44": [0.39, 5.31, 7.4], "O45": [3.59, 10.43, 1.11], "O46": [3.02, 4.71, 11.56], "O47": [-1.69, 11.23, 8.53], "O48": [3.2, 9.91, 6.31], "O49": [-1.25, 9.89, 6.02], "O50": [4.49, 7.82, 1.71], "O52": [6.7, 6.55, 2.6], "O53": [5.02, 2.99, 2.16], "O55": [3.51, 6.12, 6.11], "O59": [-1.2, 3.25, 7.74], "O60": [4.7, 0.7, 9.42], "O63": [7.74, -0.53, 3.95], "O65": [4.63, 3.32, 4.75], "O67": [8.84, 10.04, 1.61], "O68": [9.14, -1.7, 2.44], "O70": [6.77, -0.56, 1.3], "O72": [-0.29, 3.1, 0.16], "O74": [-2.66, 11.06, 14.19], "O75": [-1.35, 6.19, 9.61], "O76": [9.26, 0.51, 0.79], "O77": [2.13, 3.15, 1.59], "O78": [2.44, 3.74, 6.4], "O81": [6.11, 12.31, 5.66], "W82": [-1.66, 8.02, 5.63], "W84": [7.79, 10.92, 0.67], "W85": [3.37, 4.62, 4.99], "W86": [-0.05, 6.69, 8.7], "W87": [4.6, 11.08, 6.28], "W88": [3.32, 0.71, 10.6], "W89": [7.07, 0.2, 5.8], "W93": [7.33, 8.87, 4.89], "W94": [8.06, 0.1, 2.13], "W96": [0.79, 2.17, 1.43], "W98": [1.56, 4.01, 10.42], "W99": [0.66, 3.54, 6.89], "W100": [6.01, 2.79, 3.49], "W102": [4.49, 9.22, 0.4], "W103": [3.16, 7.97, 6.15], "W106": [5.18, 7.36, 3.33], "Ti109": [-0.5, 0.49, 6.47]}}, {"charge": "+2", "unpaired_electrons": 2, "carriers": "some trapped elsewhere in the film", "lowest_of_the_charges_tried_at_fermi_levels": "unknown, as one charge has no reliable energy", "correction_included_in_hse06_ev": 0.64, "bonds_of_the_added_Ti": "O at 1.73, O at 1.83, O at 1.91, O at 1.98, O at 2.08 Å", "atoms_with_most_spin": [{"atom": "W92", "spin": 0.64, "from_the_added_atom_angstrom": 6.2, "bonds": "O at 1.66, O at 1.98, O at 1.98, O at 1.99, O at 2.00 Å"}, {"atom": "W103", "spin": 0.64, "from_the_added_atom_angstrom": 6.3, "bonds": "O at 1.69, O at 1.94, O at 1.95, O at 1.95, O at 1.98 Å"}], "other_minima": [{"uncorrected_energy_over_this_in_hse06_ev": 0.33, "unpaired_electrons": 2}, {"uncorrected_energy_over_this_in_hse06_ev": 0.52, "unpaired_electrons": 0}], "unpaired_electrons_tried_in_either_method": [0, 2], "starts": {"HSE06": 7, "r²SCAN": 22}, "largest_force_ev_per_angstrom": 0.026, "relaxed_positions_of_atoms_that_moved_over_0.15_angstrom": {"O1": [1.26, 3.27, 8.74], "O2": [3.68, 8.08, 4.45], "O3": [7.04, 2.62, 9.26], "O5": [-0.49, 7.64, 4.45], "O6": [2.62, 2.35, 10.69], "O9": [0.57, 8.18, 9.48], "O10": [0.76, 1.57, 6.86], "O11": [0.21, 3.91, 11.23], "O12": [7.11, 4.18, 3.64], "O13": [1.49, 5.75, 9.59], "O14": [3.25, 12.87, 13.22], "O15": [6.69, 0.53, 7.51], "O17": [1.52, 7.72, 6.77], "O18": [1.14, 0.71, 2.63], "O22": [6.14, 9.03, 3.38], "O23": [2.09, 4.78, 3.89], "O25": [6.26, 9.66, 0.64], "O26": [6.21, 7.34, 5.08], "O27": [7.25, 1.65, 2.56], "O28": [-1.09, 7.56, 7.28], "O31": [6.48, 1.1, 11.42], "O35": [5.75, 9.83, 5.8], "O36": [5.87, -1.4, 5.81], "O38": [-0.1, 3.42, 5.27], "O39": [-1.88, 12.64, 6.27], "O40": [4.48, 6.46, 13.3], "O41": [4.01, 0.41, 12.14], "O42": [4.61, 6.8, 10.55], "O43": [-1.4, 12.39, 0.83], "O44": [0.4, 5.28, 7.29], "O45": [3.61, 10.42, 1.1], "O46": [3.03, 4.71, 11.53], "O47": [-1.72, 11.25, 8.54], "O48": [3.19, 9.89, 6.35], "O49": [-1.23, 9.88, 6.06], "O50": [4.5, 7.85, 1.75], "O52": [6.71, 6.57, 2.62], "O53": [5.04, 2.97, 2.11], "O55": [3.6, 6.04, 6.1], "O59": [-1.18, 3.24, 7.7], "O60": [4.7, 0.72, 9.41], "O61": [8.92, 12.61, -2.27], "O63": [7.73, -0.57, 3.93], "O65": [4.65, 3.3, 4.71], "O67": [8.85, 10.01, 1.58], "O68": [9.13, -1.75, 2.43], "O70": [6.74, -0.62, 1.29], "O72": [-0.28, 3.07, 0.14], "O75": [-1.23, 6.08, 9.49], "O76": [9.22, 0.46, 0.76], "O78": [2.44, 3.67, 6.29], "O81": [6.12, 12.34, 5.66], "W82": [-1.69, 8.02, 5.55], "W84": [7.79, 10.9, 0.65], "W85": [3.39, 4.64, 4.94], "W86": [0.0, 6.72, 8.56], "W87": [4.56, 11.06, 6.27], "W88": [3.32, 0.73, 10.57], "W89": [7.09, 0.19, 5.79], "W93": [7.35, 8.87, 4.85], "W94": [8.03, 0.05, 2.12], "W96": [0.78, 2.16, 1.43], "W98": [1.6, 4.06, 10.31], "W99": [0.68, 3.52, 6.81], "W100": [6.0, 2.77, 3.46], "W103": [3.13, 7.92, 6.31], "W106": [5.08, 7.42, 3.45], "Ti109": [-0.51, 0.47, 6.48]}}, {"charge": "+1", "unpaired_electrons": 1, "carriers": "some trapped elsewhere in the film", "lowest_of_the_charges_tried_at_fermi_levels": "unknown, as one charge has no reliable energy", "formation_energy_in_r2scan_ev": -6.3, "bonds_of_the_added_Ti": "O at 1.74, O at 1.83, O at 1.94, O at 1.98, O at 2.03 Å", "atoms_with_most_spin": [{"atom": "W92", "spin": 0.65, "from_the_added_atom_angstrom": 6.2, "bonds": "O at 1.66, O at 1.97, O at 1.99, O at 1.99, O at 2.00 Å"}, {"atom": "W103", "spin": 0.64, "from_the_added_atom_angstrom": 6.3, "bonds": "O at 1.69, O at 1.94, O at 1.94, O at 1.95, O at 1.98 Å"}, {"atom": "W107", "spin": -0.59, "from_the_added_atom_angstrom": 7.2, "bonds": "O at 1.77, O at 1.93, O at 1.95, O at 1.95, O at 2.03, O at 2.13 Å"}], "other_minima": [{"uncorrected_energy_over_this_in_hse06_ev": 0.2, "unpaired_electrons": 1}, {"uncorrected_energy_over_this_in_hse06_ev": 0.33, "unpaired_electrons": 1}, {"uncorrected_energy_over_this_in_hse06_ev": 0.37, "unpaired_electrons": 1}], "unpaired_electrons_tried_in_either_method": [1, 3], "starts": {"HSE06": 6, "r²SCAN": 13}, "largest_force_ev_per_angstrom": 0.031, "relaxed_positions_of_atoms_that_moved_over_0.15_angstrom": {"O1": [1.25, 3.26, 8.74], "O2": [3.67, 8.08, 4.45], "O3": [7.04, 2.63, 9.24], "O5": [-0.51, 7.66, 4.46], "O6": [2.64, 2.37, 10.69], "O9": [0.56, 8.17, 9.48], "O10": [0.75, 1.57, 6.85], "O11": [0.23, 3.92, 11.24], "O12": [7.1, 4.2, 3.65], "O13": [1.5, 5.75, 9.58], "O14": [3.3, 12.86, 13.16], "O15": [6.7, 0.52, 7.51], "O17": [1.51, 7.72, 6.78], "O18": [1.15, 0.76, 2.69], "O22": [6.1, 9.04, 3.41], "O23": [2.1, 4.75, 3.89], "O25": [6.23, 9.69, 0.68], "O26": [6.21, 7.34, 5.09], "O27": [7.26, 1.65, 2.59], "O28": [-1.09, 7.57, 7.28], "O31": [6.49, 1.12, 11.41], "O35": [5.74, 9.81, 5.84], "O36": [5.85, -1.4, 5.81], "O38": [-0.09, 3.42, 5.26], "O39": [-1.92, 12.64, 6.28], "O40": [4.49, 6.47, 13.3], "O41": [4.01, 0.41, 12.14], "O42": [4.61, 6.82, 10.55], "O43": [-1.39, 12.39, 0.91], "O44": [0.4, 5.28, 7.28], "O45": [3.58, 10.44, 1.08], "O46": [3.04, 4.73, 11.52], "O47": [-1.71, 11.25, 8.56], "O48": [3.18, 9.89, 6.34], "O49": [-1.25, 9.9, 6.07], "O50": [4.46, 7.86, 1.75], "O52": [6.69, 6.59, 2.62], "O53": [5.04, 2.96, 2.12], "O54": [-1.05, 12.58, 15.14], "O55": [3.59, 6.04, 6.11], "O59": [-1.19, 3.24, 7.69], "O60": [4.7, 0.72, 9.4], "O63": [7.71, -0.56, 3.93], "O65": [4.66, 3.3, 4.72], "O67": [8.83, 10.0, 1.63], "O68": [9.12, -1.7, 2.42], "O70": [6.72, -0.6, 1.29], "O72": [-0.26, 3.12, 0.14], "O75": [-1.23, 6.07, 9.48], "O76": [9.18, 0.5, 0.73], "O77": [2.14, 3.13, 1.6], "O78": [2.44, 3.67, 6.29], "O81": [6.1, 12.32, 5.64], "W82": [-1.71, 8.04, 5.56], "W84": [7.84, 10.87, 0.6], "W85": [3.41, 4.65, 4.93], "W86": [0.0, 6.72, 8.55], "W87": [4.55, 11.06, 6.28], "W88": [3.32, 0.73, 10.57], "W89": [7.09, 0.18, 5.78], "W93": [7.34, 8.87, 4.9], "W94": [8.04, 0.03, 2.1], "W96": [0.8, 2.14, 1.45], "W98": [1.61, 4.07, 10.3], "W99": [0.68, 3.51, 6.8], "W100": [6.02, 2.76, 3.46], "W102": [4.49, 9.22, 0.4], "W103": [3.12, 7.92, 6.31], "W106": [5.07, 7.44, 3.43], "Ti109": [-0.53, 0.47, 6.42]}}, {"charge": "0", "unpaired_electrons": 4, "carriers": "some trapped elsewhere in the film", "lowest_of_the_charges_tried_at_fermi_levels": "unknown, as one charge has no reliable energy", "bonds_of_the_added_Ti": "O at 1.74, O at 1.81, O at 1.91, O at 2.00, O at 2.06 Å", "atoms_with_most_spin": [{"atom": "W92", "spin": 0.65, "from_the_added_atom_angstrom": 6.2, "bonds": "O at 1.66, O at 1.98, O at 1.98, O at 1.99, O at 1.99 Å"}, {"atom": "W103", "spin": 0.64, "from_the_added_atom_angstrom": 6.3, "bonds": "O at 1.69, O at 1.93, O at 1.94, O at 1.95, O at 2.00 Å"}, {"atom": "W95", "spin": 0.54, "from_the_added_atom_angstrom": 6.5, "bonds": "O at 1.75, O at 1.91, O at 1.96, O at 2.00, O at 2.00, O at 2.05 Å"}, {"atom": "W93", "spin": 0.49, "from_the_added_atom_angstrom": 3.4, "bonds": "O at 1.85, O at 1.87, O at 1.88, O at 1.96, O at 1.99, O at 2.03 Å"}], "other_minima": [{"uncorrected_energy_over_this_in_hse06_ev": 0.03, "unpaired_electrons": 2}, {"uncorrected_energy_over_this_in_hse06_ev": 0.28, "unpaired_electrons": 4}, {"uncorrected_energy_over_this_in_hse06_ev": 0.28, "unpaired_electrons": 2}, {"uncorrected_energy_over_this_in_hse06_ev": 0.7, "unpaired_electrons": 0}, {"uncorrected_energy_over_this_in_hse06_ev": 0.88, "unpaired_electrons": 0, "carriers": "some spread over the cell"}], "unpaired_electrons_tried_in_either_method": [0, 2, 4], "starts": {"HSE06": 8, "r²SCAN": 23}, "largest_force_ev_per_angstrom": 0.024, "relaxed_positions_of_atoms_that_moved_over_0.15_angstrom": {"O1": [1.33, 3.27, 8.72], "O2": [3.72, 8.04, 4.42], "O3": [7.08, 2.63, 9.26], "O5": [-0.51, 7.67, 4.5], "O6": [2.69, 2.39, 10.69], "O8": [5.22, 2.09, 13.87], "O9": [0.66, 8.19, 9.45], "O10": [0.78, 1.56, 6.85], "O11": [0.27, 3.93, 11.2], "O12": [7.08, 4.23, 3.81], "O13": [1.58, 5.76, 9.57], "O14": [3.41, 12.91, 13.14], "O15": [6.72, 0.53, 7.53], "O16": [-3.71, 3.47, 6.81], "O17": [1.59, 7.68, 6.75], "O18": [1.1, 0.74, 2.68], "O22": [6.03, 9.02, 3.31], "O23": [1.95, 4.88, 3.92], "O25": [6.27, 9.62, 0.63], "O26": [6.26, 7.31, 5.04], "O27": [7.22, 1.69, 2.57], "O28": [-1.04, 7.58, 7.31], "O29": [4.68, 9.64, -1.53], "O35": [5.73, 9.81, 5.82], "O36": [5.84, -1.36, 5.84], "O38": [-0.12, 3.4, 5.28], "O39": [-1.98, 12.65, 6.22], "O40": [4.49, 6.5, 13.29], "O41": [4.05, 0.43, 12.15], "O42": [4.62, 6.79, 10.52], "O43": [-1.36, 12.41, 0.9], "O44": [0.43, 5.27, 7.3], "O45": [3.63, 10.43, 0.96], "O46": [3.07, 4.73, 11.54], "O47": [-1.68, 11.31, 8.55], "O48": [3.2, 9.88, 6.31], "O49": [-1.22, 9.9, 5.98], "O50": [4.43, 7.79, 1.63], "O52": [6.64, 6.51, 2.61], "O53": [5.22, 3.23, 1.99], "O55": [3.63, 5.98, 6.1], "O56": [4.78, 10.44, 12.8], "O59": [-1.14, 3.22, 7.73], "O60": [4.75, 0.72, 9.41], "O63": [7.69, -0.54, 3.92], "O65": [4.47, 3.21, 4.53], "O66": [0.36, 10.83, 10.11], "O67": [8.82, 10.03, 1.62], "O68": [9.08, -1.72, 2.41], "O70": [6.7, -0.56, 1.3], "O72": [-0.17, 3.21, 0.18], "O73": [-2.27, 10.29, 10.91], "O74": [-2.6, 11.1, 14.2], "O75": [-1.14, 6.1, 9.52], "O76": [9.19, 0.5, 0.75], "O77": [2.18, 3.1, 1.71], "O78": [2.43, 3.66, 6.22], "O81": [6.1, 12.31, 5.62], "W82": [-1.66, 8.15, 5.62], "W84": [7.76, 10.89, 0.64], "W85": [3.37, 4.7, 4.8], "W86": [0.07, 6.73, 8.55], "W87": [4.54, 11.08, 6.27], "W88": [3.37, 0.75, 10.59], "W89": [7.11, 0.22, 5.79], "W93": [7.26, 8.89, 4.92], "W94": [8.01, 0.09, 2.12], "W96": [0.81, 2.17, 1.48], "W98": [1.67, 4.07, 10.29], "W99": [0.72, 3.5, 6.79], "W100": [6.0, 2.88, 3.43], "W102": [4.5, 9.18, 0.28], "W103": [3.2, 7.88, 6.27], "W104": [5.77, 11.79, 9.76], "W106": [5.11, 7.45, 3.28], "W108": [5.99, 0.79, 13.12], "Ti109": [-0.53, 0.48, 6.44]}}]}